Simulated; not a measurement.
{"formula": "Fe5CoPt4", "space_group": "Pmmm", "property": "orbital make-up of the electronic states", "method": {"name": "r²SCAN, with Löwdin's projections of the states", "program": "our DFT code", "known_error": "In our tests on 61 crystals, our DFT code and VASP agreed within 0.05 eV on a centre and 1 point on a share nine times in ten, but another choice of orbitals often changes a share by 10 to 60% of itself, and typically moves a centre by 0.1 eV, or by 0.3 for an early metal's d and 0.7 for a metal's p."}, "notes": ["Our DFT code projects the states on free atoms' orbitals, made orthogonal by Löwdin's method, and our own script averages over energy, so counts and shares are approximate.", "A shell's centre is the mean energy of the middle 80% of its filled states, over all its element's atoms, and its marks are the means around their 10% and 90% points. Its count includes its share of the bonds, so a formally empty shell has one too.", "Energies are from the Fermi level, and states are counted down to −12 eV. A shell may have gaps between its marks, so its centre is a mean and needn't be a level. Weight in a distant band can pull a mark far out, and the centre too.", "Densities of states are of both spins, and are converged to about 5%, except beside narrow peaks and in dips. Those at the Fermi level are averaged over about 0.1 eV, so beside a steep edge they take in its tail.", "The rest of the states lies in shells that aren't named, such as most elements' outer s, or in no orbital, as between the atoms. Most metals' empty p shells aren't projected on, so their neighbours' counts and shares take in part of that weight.", "These states are calculated without spin–orbit coupling, which would split Pt 5d.", "The remaining notes are on the crystal's structure and ground state.", "r²SCAN puts the magnetic metals Cr, Fe and Co too low in energy beside many of their compounds, so one that has been made can seem unstable, most of all where that element is among its competing phases.", "r²SCAN can give a metal moments that are too large, or that the real one lacks, and can choose the wrong order."], "values": {"filled_shells": {"Fe 3d": {"electrons_per_atom": 6.5, "centre_eV": -3.34, "lower_mark_eV": -5.6, "upper_mark_eV": -0.9}, "Co 3d": {"electrons_per_atom": 7.8, "centre_eV": -2.44, "lower_mark_eV": -4.6, "upper_mark_eV": -0.9}, "Pt 5d": {"electrons_per_atom": 9.1, "centre_eV": -3.9, "lower_mark_eV": -6.1, "upper_mark_eV": -1.5}}, "states_at_the_fermi_level_per_eV_per_atom": 0.59, "mean_states_per_eV_per_atom_in_ranges_from_the_fermi_level": {"−1.5 to 0 eV": 0.87, "−0.3 to 0 eV": 0.67, "0 to 0.3 eV": 0.7, "0 to 1.5 eV": 0.84}, "shares_at_the_fermi_level_percent": {"Fe 3d": 61, "Pt 5d": 13, "Co 3d": 8, "the rest": 17}, "states_at_the_fermi_level_per_eV_per_atom_of_its_element": {"Fe 3d": 0.72, "Co 3d": 0.48, "Pt 5d": 0.2}}, "structure": {"cell": {"a": 2.747, "b": 3.594, "c": 13.674}, "sites": [["Fe", "1a", 0, 0, 0], ["Fe", "2q", 0, 0, 0.2059], ["Fe", "2q", 0, 0, 0.4103], ["Co", "1h", 0.5, 0.5, 0.5], ["Pt", "2t", 0.5, 0.5, 0.1018], ["Pt", "2t", 0.5, 0.5, 0.3063]], "relaxed_in": "r²SCAN", "starting_structure": "a calculated one from the Alexandria database"}, "ground_state": {"method": "r²SCAN", "program": "our DFT code", "energy_above_hull_meV_per_atom": 51, "magnetic_order": "ferromagnetic"}, "notes_on_the_results": {"notes": ["Within 1.5 eV of the Fermi level the density of states, per eV and atom and averaged over about 0.1 eV, is highest (1.56) at −1.35 eV. Within 1.5 eV of the Fermi level it is lowest (0.54) at +0.45 eV."]}, "run_times": {"this_property": ["Our DFT code, r²SCAN single point with density of states (10 atoms, 390 k-points, 2,160-point k-mesh for the density of states, spin-polarised): 83 s on 16 vCPUs (AMD EPYC)."]}}